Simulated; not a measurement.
{"subject": "A step of wet etching: the Zr–O bond of Zr(OH)₃–OZr(OH)₃, attacked in water by H₃O⁺ (hydrolysis), with 3 further water molecules", "context": "The cluster is a free molecule that stands for one site of ZrO₂, with no lattice to hold it. A metal starts with at most four neighbours here, fewer than it has in many solids, and so may react far more easily than its film. Its levels include its uptake of water, which is taken to be fast, so they aren't like for like with a nonmetal's. It can take up only the case's own few waters, which it shares with any second metal, so it may still have too few. The etchant is met in acid baths. Clusters and etchants are crossed systematically, so this needn't be a workable etch, and one step's rate isn't a film's etch rate.", "cluster_smiles": "[OH][Zr]([OH])([OH])[O:2][Zr:1]([OH])([OH])[OH]", "etchant_smiles": "[OH3+:3]", "numbered_atoms": "1 is the centre, 2 leaves it, and 3 or an atom like it attacks. Protons on N, O, S and halogens are free to move, so the names are of the starting forms.", "total_charge": 1, "method": {"search": "A learned potential (OrbMol-v2), with a correction for the solvent that we fitted to DFT, searched at random for the complexes, intermediates and saddles, with protons passing directly or by way of the other molecules. It kept only paths on which the named etchant breaks the named bond, though a water may bind the centre too, and which leave the cluster's other bonds whole. So an attack by another of the molecules, on another bond or on a capping group may be faster. It also left out structures with a further bridge to a metal, which can be much lower. Most of that search ran on a quicker network that we taught to copy the potential, which then refined the lowest. A second search tried more of the waters on each metal, and other ways of sharing them and their protons, at the minima and saddles of the likelier paths, and a third did so again at those that then seemed to decide the barrier. DFT converged those that seemed clearly lower, and ωB97M-V chose among them. B3LYP-D4 binds each of a metal's ligands about 10 kJ/mol more weakly than ωB97M-V. That, and its liking for H₃O⁺, were then allowed for in choosing those forms, the paths and the side wells. All structures are closed shells, so no path by way of radicals, or of the solid's own electrons and holes, was searched.", "structures_and_vibrations": "B3LYP-D4 in PySCF, in a C-PCM continuum of water with SMD's radii (but at least 2 Å for metals), then converged the lowest candidates, followed each saddle downhill to both its ends by relaxations in short steps, and gave the vibrations, by differences of its forces. Its basis is def2-SVP on H to F, and def2-TZVP on heavier atoms without the main groups' f functions, with diffuse functions on N, chalcogens and halogens. Every structure, vibration and energy here is from DFT or beyond. ", "energies": "Final energies are single points by PySCF, in the def2-TZVPD basis with density fitting, in SMD's continuum of water at 25 °C, with SMD18's radii for Br and I and at least 2 Å for each metal. Elements past Kr have def2's scalar-relativistic core potentials, and there is no other relativity, no spin–orbit coupling and no counterpoise correction. The second continuum is C-PCM, with 1.2 times the van der Waals radii (1.32 Å for H, and at least 2.4 Å for metals) and no surface tensions. The values in a vacuum are on the same structures. There most ions with two or more negative charges don't bind their last electrons, which only the basis holds in. CCSD(T) is a composite estimate of its basis limit in a vacuum, with ωB97M-V's solvation energy added: Hartree–Fock in quadruple zeta, MP2's correlation extrapolated from triple and quadruple zeta (both by PySCF), and Psi4's DLPNO-CCSD(T) less its local MP2 in triple zeta, with its normal cut-offs, but for a tight one on pairs and looser ones on triples. The bases are jun-cc-pV(n+d)Z for H, B to F and Al to Cl, cc-pwCVnZ for the d block, and aug-cc-pwCVnZ less its highest diffuse shell for the heavier p block, with core potentials from Cu on. The d block's outer cores and the heavier p block's d shells are correlated, and other cores are frozen. On 14 small reactions of ours, the local approximation was 0.014 eV (0.6% of their mean size) from canonical CCSD(T) on average, and at most 0.04 eV (3%), and bound every complex a little too weakly.", "charges_and_bond_orders": "Charges, Wiberg's bond orders (both in intrinsic atomic orbitals) and frontier levels are ωB97M-V's in SMD. Atoms are numbered by their lines in that point's own structure, and angles are in degrees.", "free_energies": "A free energy adds to each method's energy the zero-point and thermal terms of a rigid rotor and harmonic oscillator, with Grimme's free-rotor entropy for soft modes, at 1 mol/L. Each state is the lowest arrangement that was found for it, with no symmetry number or entropy of conformers, so values are for one bond. Changes of conformer and of hydrogen bonds, the moves of protons away from an intermediate's centre or within the reactants' and products' complexes, and a metal's uptake of water are all taken to be fast.", "barriers_and_rates": "The barrier is the largest rise in free energy along the path, from the separate reactants, their complex, or any intermediate that is reached before that rise's top. B3LYP-D4, with estimated thermal terms, judges which minima off the path are so reached. But where such a minimum seemed deep enough to raise the barrier, and its way in lay within about 30 kJ/mol of that top, ωB97M-V at 25 °C settles it for all methods. Every method's barrier is along the path that is lowest by ωB97M-V, which needn't be its own lowest. Rates are Eyring's, with no tunnelling or recrossing. The continuum is that of pure water at 25 °C at every temperature, which is a rough stand-in for a hot or concentrated bath, and its own entropy is counted in the energy. Bringing molecules together costs a gas's entropy here, so a barrier from the separate reactants probably grows too fast with temperature, by roughly 15 kJ/mol in 100 K, and these rates give no reliable activation energy."}, "known_errors": "These calculations missed their check against measurements, in every method. On 31 measured rates of molecules in water, ωB97M-V's barriers are 13 kJ/mol (17%) off on average, which is over a hundredfold in rate. It orders 49 of 53 clearly different pairs of molecules' rates rightly, but its differences are about as far off as the measured ones are large. Against 19 etch rates of Si, Ge and their compounds, each taken as one site's barrier, it's 27 kJ/mol (30%) off, and orders only 16 of 21 clear pairs rightly, so it doesn't predict selectivities. Its 22 activation energies are 30 kJ/mol (51%) too low on average. No molecule tested an oxidation, fluoride's attack on Si, or any bond of Si or Ge but Si–O, and nothing tested HfO₂, ZrO₂, a low-k film or any III–V compound but AlN. For metals, ωB97M-V's barriers are 15 kJ/mol (29%) too low on average for eight exchanges on dissolved Al and Ga. Against nine etch rates of metals' oxides they are 44 (54%) too low, and order only 8 of 14 clear pairs rightly. Water's own path also runs in such a bath, so a barrier above water's doesn't mean that this etchant slows the step. In our own tests, three new searches in place of the one, with an earlier and less thorough way of following them up, moved 102 barriers by 4 kJ/mol (6%) on average, 13 of them by over 10, and by at most 26. Converging and vibrating the structures again in a triple-zeta basis on every atom moved 21 smaller cases' barriers by 1.2 kJ/mol (1.4%) on average, and by at most 4. The forces leave out the grid's response. Adding it, on a finer grid, moved 34 structures' free energies by 0.3 kJ/mol on average (0.4% of a typical barrier), and by at most 3.", "separate_reactants": {"about": "The zero of every level is the cluster alone at 1 mol/L, and the etchant together with its waters at 1 mol/L, each in the continuum. Its metal has taken up no more water there, so the other levels include any that it then binds.", "cluster": {"centre": "Zr6", "centre's_charge": 1.84, "centre's_neighbours": [{"atoms": "Zr6–O5", "group": "O(Zr), which leaves", "length_ang": 1.965, "bond_order": 0.93, "charge": -0.84, "hydrogen_bonds_accepted": 0}, {"atoms": "Zr6–O7", "group": "OH", "length_ang": 2.01, "bond_order": 0.8, "charge": -0.86, "hydrogen_bonds_accepted": 1, "angle_from_the_leaving_atom": 103}, {"atoms": "Zr6–O8", "group": "OH", "length_ang": 1.994, "bond_order": 0.86, "charge": -0.87, "hydrogen_bonds_accepted": 0, "angle_from_the_leaving_atom": 111}, {"atoms": "Zr6–O9", "group": "OH", "length_ang": 1.986, "bond_order": 0.89, "charge": -0.86, "hydrogen_bonds_accepted": 0, "angle_from_the_leaving_atom": 114}], "highest_filled_eV": -10.892, "lowest_empty_eV": 0.507}, "etchant_with_its_waters": {"molecules": "H₃O⁺ + 3 H₂O", "highest_filled_eV": -12.24, "imaginary_modes_counted_as_real_per_cm": ["30i"]}}, "mechanism": "hydrolysis, in which the metal's uptake of water isn't counted as a step of its own", "lowest_path_found": [{"point": "the reactants' complex", "molecules": "Zr₂H₁₅O₁₁⁺", "free_energy_at_25_C_kJ_per_mol": {"ωB97M-V": -110.0, "PBE0-D3(BJ)": -77.4, "r²SCAN-D4": -95.9, "LC-ωPBE-D3(BJ)": -103.5, "ωB97M-V in C-PCM": -150.8}, "energy_without_thermal_terms_by_ωB97M-V_kJ_per_mol": -184.0, "centre": "Zr6", "centre's_charge": 1.74, "centre's_neighbours": [{"atoms": "Zr6–O5", "group": "OH(Zr), which leaves", "length_ang": 2.174, "bond_order": 0.46, "charge": -0.82, "hydrogen_bonds_accepted": 0}, {"atoms": "Zr6–O7", "group": "OH", "length_ang": 1.978, "bond_order": 0.94, "charge": -0.82, "hydrogen_bonds_accepted": 0, "angle_from_the_leaving_atom": 161}, {"atoms": "Zr6–O8", "group": "OH", "length_ang": 2.042, "bond_order": 0.73, "charge": -0.83, "hydrogen_bonds_accepted": 1, "angle_from_the_leaving_atom": 92}, {"atoms": "Zr6–O9", "group": "OH₂", "length_ang": 2.337, "bond_order": 0.28, "charge": -0.7, "hydrogen_bonds_accepted": 0, "angle_from_the_leaving_atom": 79}, {"atoms": "Zr6–O12", "group": "OH", "length_ang": 1.999, "bond_order": 0.87, "charge": -0.85, "hydrogen_bonds_accepted": 0, "angle_from_the_leaving_atom": 91}, {"atoms": "Zr6–O13", "group": "OH₂", "length_ang": 2.296, "bond_order": 0.32, "charge": -0.73, "hydrogen_bonds_accepted": 0, "angle_from_the_leaving_atom": 81}]}, {"point": "saddle 1", "what": "Between the two ends of its descents, Zr6–O5 breaks.", "unstable_mode_per_cm": "58i", "that_mode_mostly_changes": ["O5–Zr6"], "free_energy_at_25_C_kJ_per_mol": {"ωB97M-V": -56.4, "PBE0-D3(BJ)": -33.3, "r²SCAN-D4": -50.3, "LC-ωPBE-D3(BJ)": -52.3, "ωB97M-V in C-PCM": -91.9}, "energy_without_thermal_terms_by_ωB97M-V_kJ_per_mol": -131.2, "centre": "Zr6", "centre's_charge": 1.8, "centre's_neighbours": [{"atoms": "Zr6–O5", "group": "OH(Zr), which leaves", "length_ang": 3.139, "bond_order": 0.06, "charge": -0.81, "hydrogen_bonds_accepted": 1}, {"atoms": "Zr6–O7", "group": "OH", "length_ang": 2.042, "bond_order": 0.72, "charge": -0.84, "hydrogen_bonds_accepted": 1, "angle_from_the_leaving_atom": 81}, {"atoms": "Zr6–O8", "group": "OH₂", "length_ang": 2.294, "bond_order": 0.32, "charge": -0.72, "hydrogen_bonds_accepted": 0, "angle_from_the_leaving_atom": 54}, {"atoms": "Zr6–O9", "group": "OH", "length_ang": 1.979, "bond_order": 0.93, "charge": -0.83, "hydrogen_bonds_accepted": 0, "angle_from_the_leaving_atom": 170}, {"atoms": "Zr6–O12", "group": "OH", "length_ang": 1.991, "bond_order": 0.89, "charge": -0.84, "hydrogen_bonds_accepted": 0, "angle_from_the_leaving_atom": 73}, {"atoms": "Zr6–O13", "group": "OH", "length_ang": 2.093, "bond_order": 0.61, "charge": -0.85, "hydrogen_bonds_accepted": 1, "angle_from_the_leaving_atom": 83}], "other_imaginary_modes_counted_as_real_per_cm": ["45i"]}, {"point": "the products' complex", "molecules": "ZrH₉O₆⁺ + ZrH₆O₅", "free_energy_at_25_C_kJ_per_mol": {"ωB97M-V": -72.0, "PBE0-D3(BJ)": -50.4, "r²SCAN-D4": -64.2, "LC-ωPBE-D3(BJ)": -69.1, "ωB97M-V in C-PCM": -109.7}, "energy_without_thermal_terms_by_ωB97M-V_kJ_per_mol": -142.0, "centre": "Zr6", "centre's_charge": 1.75, "centre's_neighbours": [{"atoms": "Zr6–O5", "group": "OH(Zr), which leaves", "length_ang": 6.575, "bond_order": 0, "charge": -0.87, "hydrogen_bonds_accepted": 0}, {"atoms": "Zr6–O7", "group": "OH₂", "length_ang": 2.33, "bond_order": 0.29, "charge": -0.7, "hydrogen_bonds_accepted": 0}, {"atoms": "Zr6–O8", "group": "OH", "length_ang": 2.036, "bond_order": 0.74, "charge": -0.82, "hydrogen_bonds_accepted": 1}, {"atoms": "Zr6–O9", "group": "OH", "length_ang": 1.986, "bond_order": 0.9, "charge": -0.84, "hydrogen_bonds_accepted": 0}, {"atoms": "Zr6–O10", "group": "OH₂", "length_ang": 2.248, "bond_order": 0.36, "charge": -0.73, "hydrogen_bonds_accepted": 0}, {"atoms": "Zr6–O12", "group": "OH", "length_ang": 1.969, "bond_order": 0.96, "charge": -0.81, "hydrogen_bonds_accepted": 0}, {"atoms": "Zr6–O13", "group": "OH₂", "length_ang": 2.251, "bond_order": 0.36, "charge": -0.72, "hydrogen_bonds_accepted": 0}]}], "barrier": {"at_25_C_kJ_per_mol": {"ωB97M-V": 53.5, "PBE0-D3(BJ)": 44.2, "r²SCAN-D4": 45.6, "LC-ωPBE-D3(BJ)": 51.2, "ωB97M-V in C-PCM": 58.9}, "range_over_the_methods_kJ_per_mol": 14.7, "that_range_as_percent_of_ωB97M-V's_barrier": 27, "by_ωB97M-V_it_runs": "from the reactants' complex to saddle 1", "its_parts_by_ωB97M-V_kJ_per_mol": {"energy_in_a_vacuum": 39.3, "the_continuum": 13.5, "zero_point_energy": -1.7, "thermal_enthalpy": -3.5, "minus_T_times_entropy": 5.9}, "the_same_rise_by_the_structures'_B3LYP-D4_kJ_per_mol": 47.7}, "rates": [{"celsius": 25, "barrier_by_ωB97M-V_kJ_per_mol": 53.5, "log10_of_the_rate_per_second_with_1_mol_per_L_of_etchant": {"ωB97M-V": 3.4, "PBE0-D3(BJ)": 5.1, "r²SCAN-D4": 4.8, "LC-ωPBE-D3(BJ)": 3.8, "ωB97M-V in C-PCM": 2.5}}, {"celsius": 80, "barrier_by_ωB97M-V_kJ_per_mol": 54.8, "log10_of_the_rate_per_second_with_1_mol_per_L_of_etchant": {"ωB97M-V": 4.8, "PBE0-D3(BJ)": 6.1, "r²SCAN-D4": 5.9, "LC-ωPBE-D3(BJ)": 5.1, "ωB97M-V in C-PCM": 4.0}}, {"celsius": 160, "barrier_by_ωB97M-V_kJ_per_mol": 57.0, "log10_of_the_rate_per_second_with_1_mol_per_L_of_etchant": {"ωB97M-V": 6.1, "PBE0-D3(BJ)": 7.2, "r²SCAN-D4": 7.0, "LC-ωPBE-D3(BJ)": 6.4, "ωB97M-V in C-PCM": 5.4}}], "net_reaction": {"about": "That bond's reaction with the neutral reagent, between separate molecules in the continuum with no explicit water, each at 1 mol/L but for water, which is pure. Against eight measured equilibria, ωB97M-V's net reactions are 28 kJ/mol (109%) too favourable for the four in which HF replaces a borate's OH, and 6 (47%) off on average for the rest.", "smiles": "O + [OH][Zr]([OH])([OH])[O][Zr]([OH])([OH])[OH] >> [OH][Zr]([OH])([OH])[OH] + [OH][Zr]([OH])([OH])[OH]", "free_energy_at_25_C_kJ_per_mol": {"ωB97M-V": 3.5, "PBE0-D3(BJ)": 7.0, "r²SCAN-D4": 6.9, "LC-ωPBE-D3(BJ)": 4.0, "CCSD(T)": 14.0, "ωB97M-V in C-PCM": -0.5}, "energy_without_thermal_terms_by_ωB97M-V_kJ_per_mol": 39.0}, "starts_in_the_search": 11143, "series": ["M(OH)₃–OM(OH)₃, in which what changes is the element M", "Zr(OH)₃–OZr(OH)₃ with each etchant"], "structures_ang": {"the separate cluster": ["O -2.193 0.197 0.410", "Zr -0.830 1.626 0.613", "O -0.705 2.315 2.484", "O -1.152 3.175 -0.607", "O 0.803 0.642 0.095", "Zr 1.154 -1.198 -0.498", "O -0.678 -2.026 -0.481", "O 2.355 -2.143 0.782", "O 2.017 -1.304 -2.283", "H -1.859 -0.671 0.086", "H -0.730 1.782 3.292", "H -1.416 3.128 -1.537", "H -1.011 -2.685 -1.108", "H 2.250 -2.194 1.743", "H 1.997 -0.644 -2.992"], "the reactants' complex": ["O 1.660 0.638 -2.832", "Zr 1.459 -0.558 -1.258", "O 2.929 -1.862 -1.617", "O 2.377 0.536 0.196", "O -0.425 0.297 -0.570", "Zr -1.441 0.551 1.335", "O -2.144 1.406 2.975", "O -0.789 -1.270 1.988", "O -1.564 2.717 0.465", "O 0.053 -1.760 -2.706", "O 0.687 -2.222 0.080", "O -3.177 0.016 0.501", "O 0.632 1.333 1.937", "H -0.388 -1.390 2.861", "H 3.164 -2.733 -1.273", "H 3.261 0.336 0.534", "H -2.109 2.189 3.538", "H 0.123 -1.931 0.871", "H -1.470 2.832 -0.494", "H -0.538 -2.410 -2.291", "H -2.320 3.265 0.732", "H -3.344 -0.413 -0.349", "H -0.498 -1.254 -3.325", "H 1.331 -2.873 0.399", "H 1.405 0.619 -3.764", "H -0.965 0.581 -1.324", "H 0.714 2.287 2.090", "H 1.376 1.072 1.300"], "saddle 1": ["O -1.396 1.362 0.012", "Zr -0.290 0.658 -1.838", "O -0.058 2.466 -2.542", "O 0.280 -0.398 -3.430", "O 1.341 0.473 -0.639", "Zr 0.949 -0.579 2.292", "O -0.336 1.005 2.358", "O 2.059 -1.682 0.614", "O 0.976 -1.427 4.080", "O -2.468 0.768 -2.624", "O -1.075 -1.295 -1.043", "O 2.643 0.467 2.280", "O -0.542 -1.742 1.395", "H 1.599 -2.474 0.290", "H -0.230 3.395 -2.735", "H 0.294 -1.355 -3.567", "H -0.030 1.848 2.727", "H 1.938 -0.980 -0.094", "H 1.617 -1.232 4.780", "H -2.918 1.629 -2.633", "H -3.118 0.124 -2.296", "H 3.370 0.696 1.687", "H -0.879 -1.510 -0.051", "H -0.896 -2.098 -1.556", "H -2.352 1.219 0.079", "H 1.898 1.221 -0.379", "H -1.005 1.240 0.940", "H -1.372 -1.799 1.895"], "the products' complex": ["O -2.007 0.976 -0.834", "Zr -2.706 -0.566 0.316", "O -1.301 -1.813 -0.979", "O -3.895 0.507 1.440", "O -4.124 -1.730 -0.497", "Zr 2.182 0.103 -0.177", "O 2.598 2.267 0.581", "O 1.255 -1.672 -0.539", "O 3.223 0.397 -1.842", "O 0.526 1.200 -1.230", "O -1.380 -1.147 1.757", "O 3.648 -0.480 1.002", "O 0.733 0.362 1.526", "H 1.530 -2.485 -0.089", "H -0.299 -1.759 -0.836", "H -4.438 1.103 1.964", "H 2.239 3.001 0.055", "H -0.476 1.120 -1.061", "H 3.036 0.820 -2.691", "H 0.646 1.438 -2.162", "H -1.453 -1.877 -1.934", "H 3.905 -0.572 1.928", "H -1.071 -2.064 1.814", "H 3.522 2.497 0.773", "H -2.414 1.850 -0.735", "H -3.913 -2.489 -1.060", "H -0.083 -0.227 1.641", "H 0.515 1.241 1.871"]}, "run_times": ["search by a learned potential (OrbMol-v2) plus a model of solvation (28 atoms): 801 s on 32 vCPUs (AMD EPYC).", "convergence of saddles, with the descents to their ends, by B3LYP-D4 in C-PCM water, in PySCF, 2 runs (28 atoms): 805 to 987 s each on 16 vCPUs (AMD EPYC, Intel Xeon).", "relaxation of the lowest candidates by B3LYP-D4 in C-PCM water, in PySCF, 3 runs (28 atoms): 473 to 971 s each on 16 vCPUs (AMD EPYC).", "search by a learned potential (OrbMol-v2) plus a model of solvation, 5 runs (13 to 28 atoms): 116 to 887 s each on 16 vCPUs (AMD EPYC, Intel Xeon).", "vibrations by B3LYP-D4 in C-PCM water, in PySCF, 3 runs (28 atoms): 789 to 1,079 s each on 32 vCPUs (AMD EPYC).", "def2-TZVPD single points in PySCF, in four functionals in SMD water, and in ωB97M-V also in C-PCM and a vacuum, 5 runs (28 atoms): 807 to 961 s each on 8 vCPUs (AMD EPYC, Intel Xeon).", "relaxation of the lowest candidates by B3LYP-D4 in C-PCM water, in PySCF (15 atoms): 233 s on 8 vCPUs (AMD EPYC).", "vibrations by B3LYP-D4 in C-PCM water, in PySCF (15 atoms): 340 s on 16 vCPUs (AMD EPYC).", "relaxation of the lowest candidates by B3LYP-D4 in C-PCM water, in PySCF, 3 runs (3 to 13 atoms): 17 to 136 s each on 4 vCPUs (AMD EPYC).", "vibrations by B3LYP-D4 in C-PCM water, in PySCF, 3 runs (3 to 13 atoms): 7 to 149 s each on 4 vCPUs (AMD EPYC, Intel Xeon).", "search by a learned potential (OrbMol-v2) plus a model of solvation, 2 runs (3 to 9 atoms): 10 to 228 s each on 4 vCPUs (AMD EPYC).", "def2-TZVPD single points in PySCF, in four functionals in SMD water, and in ωB97M-V also in C-PCM and a vacuum, 4 runs (3 to 15 atoms): 18 to 511 s each on 4 vCPUs (AMD EPYC)."]}